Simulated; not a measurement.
{"formula": "Lu2O3", "space_group": "C2/m", "property": "large polarons", "method": {"name": "r²SCAN, by Fröhlich's model and Feynman's solution of it, from the band masses, the Born charges and the vibrations at Γ", "program": "dft", "known_error": "In our tests on six simple semiconductors and halides, the electrons' coupling lay within 20% of the value that follows from measurements in five (listed by Devreese, arXiv:cond-mat/0004497) and was half of it in CuCl (whose measured phonon we took from memory), and holes, edges of d or f bands and compounds of Pb, Bi or Po weren't tested."}, "notes": ["r²SCAN puts lutetium's filled 4f level too high, which may make the holes too heavy. In our tests on 66 wide-gap oxides of Lu, their conductivity mass in r²SCAN was typically 1.5 times that on HSE06's bands, and in 20 it was over twice that.", "Masses are in electron masses, at the polar phonons' energy from each band edge, and α is the Fröhlich coupling. The model leaves out short-range forces, which can trap a carrier whatever its α.", "Here k is in the reciprocal vectors of the cell that is given.", "The remaining notes are on the crystal's structure and ground state.", "The gap in r²SCAN is typically 20 to 30% too narrow, by our tests."], "caution": "Some of these results are doubtful; see the notes after them.", "values": {"electron_frohlich_coupling": 2.86, "electron_polaron_binding_meV": 183, "electron_polaron_mass_m_e": 1.9, "hole_frohlich_coupling": 5.66, "hole_polaron_binding_meV": null, "hole_polaron_mass_m_e": null, "mean_longitudinal_polar_phonon_meV": 62}, "structure": {"cell": {"a": 13.755, "b": 3.387, "c": 8.413, "beta": 100.39}, "sites": [["Lu", "4i", 0.1352, 0, 0.4867], ["Lu", "4i", 0.1914, 0, 0.1374], ["Lu", "4i", 0.4678, 0, 0.1853], ["O", "2a", 0, 0, 0], ["O", "4i", 0.0305, 0, 0.657], ["O", "4i", 0.292, 0, 0.3779], ["O", "4i", 0.3257, 0, 0.0323], ["O", "4i", 0.3727, 0, 0.7194]], "relaxed_in": "r²SCAN", "starting_structure": "a calculated one from the Materials Project"}, "ground_state": {"method": "r²SCAN", "program": "dft", "energy_above_hull_meV_per_atom": 43, "magnetic_order": "none"}, "notes_on_the_results": {"notes": ["ε∞ is 4.15 and ε₀ is 19.9, and 1/ε∞ − 1/ε₀, as a mean over directions, is 0.191. The longitudinal polar modes that screen most lie between 42 and 79 meV.", "Electrons, at the zone-boundary point k = (1, 0, 0): the conductivity mass is 1.0, and α uses ⟨√m⟩² = 0.97. Summed over the polar modes, α is 2.86, and with a mean phonon of 62 meV the length √(ħ/2mω) is 8.0 Å. The polaron is bound by 183 meV, and its mass is 1.9. Another valley at Γ, 0.07 eV further from the gap, is left out.", "Holes, at Γ: the conductivity mass is 2.9, and α uses ⟨√m⟩² = 3.8. Summed over the polar modes, α is 5.66, and with a mean phonon of 62 meV the length √(ħ/2mω) is 4.0 Å. The polaron is bound by 387 meV, and its mass is 16. By direction and band, the masses run from about 1.4 to 9.1 or more, so one mass stands for them only roughly. The polaron's binding and mass count as no value, since so strongly coupled a carrier may well trap itself and hop, which a large polaron's model doesn't describe.", "Each band within 0.12 eV of an edge is calculated out to 0.4 Å⁻¹ from it, and interpolated smoothly between the calculated directions. The conductivity mass is from the carriers' mean squared speed in those bands, by Boltzmann's weights. Their kT is set to two fifths of the phonons' energy, so that a parabolic band's current would be carried at that energy.", "For the coupling and the range of masses, a band is taken as a parabola in each direction, which understates α and the polaron's mass where it flattens further out. Where it doesn't reach the phonons' energy, the parabola is fitted where it comes nearest to that, and is rough. In the coupling, a split-off band counts by its Boltzmann factor at 300 K, or is left out if it's over 0.04 eV away and flat in some direction. A polaron's mass is the conductivity mass times the factor that Feynman's whole solution gives for the ellipsoid that best fits its band.", "The remaining notes are on the crystal's structure and ground state.", "The crystal lies 43 meV per atom above another structure of this formula, a measured one (COD 1537844) in space group Ia-3."]}, "run_times": {"this_property": ["r²SCAN DFPT Γ-point phonons, permittivity and Born charges with their ground state (15 atoms, 60 k-points, further k-points of its own for the field's response): 45 s on 16 vCPUs (AMD EPYC).", "r²SCAN single point with band energies, 2 runs (15 atoms, 60 k-points, bands at 105 k-points): 12 to 13 s each on 16 vCPUs (AMD EPYC).", "r²SCAN single point with band energies, 2 runs (15 atoms, 60 k-points, bands at 5 k-points): 13 to 14 s each on 4 vCPUs (AMD EPYC).", "Together these used 20 vCPU-minutes."]}}